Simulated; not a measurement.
{"fragment": "Ta(NH3)Br", "formula": "TaH3NBr", "face": "ε-TaN(10-11)", "about": "Part of a network of reactions for the thermal atomic layer deposition of TaN on itself. The slab was cut from the crystal at rev-vdW-DF2's lattice (a = 5.210, c = 2.913 Å), and is 9.2 Å thick, with its lowest 58% of atoms held and N outermost. In rev-vdW-DF2 it had the lowest surface energy of 12 endings with the film's own formula, of 4 low-index faces that aren't polar, each in its smallest cell. In rev-vdW-DF2's tests of this slab with Cl, CO and an adatom, a finer k-mesh than the energies' moved an energy of adsorption by up to 0.02 eV (0.7%), a wider cell (where the site was the same) by 0.006 eV (0.3%), and more held layers by 0.03 eV (1.1%), where the percentages are of those energies' mean size. Vibrations are taken on a rigid slab, so by the reduced mass the stretch of a bond to one of its N, other than H's, can be a quarter or more too low. The film is taken to be this form of the crystal, though it may grow in another, or be amorphous.", "method": "Plane-wave PAW DFT. rev-vdW-DF2 made the structures and vibrations, from starts that learned potentials proposed, and r²SCAN+rVV10, optB88-vdW and RPBE are single points on those structures. optB88-vdW is close kin to rev-vdW-DF2, so their agreement shows little, and RPBE has no dispersion, so it binds large fragments too weakly. A star marks what is adsorbed. Each fragment is alone in its cell on a clean face, where a film that grows is crowded and rough. Energies are electronic, with no zero-point energy unless they say so. The slab is Ta48N48, with its lowest 56 atoms held, in a cell of 1.12 nm² by 25 Å, with a dipole correction. Its k-mesh is 2×2 shifted for structures and 3×3 shifted for energies, which are extrapolated from a Gaussian smearing of 0.2 eV. Each energy had a search for lower electronic states. rev-vdW-DF2's also tested for a magnet, and the other methods have spin only where it found one. Free molecules and solids were relaxed in rev-vdW-DF2 too, in cells and meshes of their own, and each method has one cutoff for them and the slab. Atoms count as bonded within 1.22 times the sum of their covalent radii plus 0.1 Å, and hollows of different stacking aren't told apart. Wavenumbers are with the slab held still, so by the reduced mass the stretch of a bond to one of its atoms is too low, by up to about half where that atom is much the lighter.", "search": "The learned potential PET-MAD relaxed 112 starts, which were made by docking it at random sites. It then tried 64 changes to the lowest. Another learned potential relaxed 144 more starts. DFT relaxed 5 of the proposed structures.", "known_errors": ["Against 9 binding energies of H, O and small molecules on Ru, Rh and Ir, derived from measurements, the mean absolute error was 0.33 eV (29% of the mean size) in rev-vdW-DF2, 0.49 (43%) in r²SCAN+rVV10, 0.33 (29%) in optB88-vdW and 0.29 (25%) in RPBE. In rev-vdW-DF2, all of them were too strong. RPBE's error is mostly that of NH₃ and two alkanes, which it binds too weakly or not at all. In rev-vdW-DF2, 7 differences between them of over 0.2 eV (0.61 on average) were 25% off, and 100% had the right sign. So rev-vdW-DF2 missed our pass mark (0.2 eV and 25%, with differences under 50% off and 85% right in sign). Trends between faces are barely tested. No measured case had a halogen, a precursor or a large ligand, or was on Mo or a compound.", "In all 26 whole reactions that were checked against tabulated enthalpies (of metal halides, carbonyls and RuO₄), all four methods put the way from the gaseous precursor to the film too far uphill, by a mean 1.6 to 1.9 eV a molecule (47% to 57% of the mean size). Their spread doesn't show this error, and how it's shared among the steps is unknown.", "A random 75 early fragments were searched again, about three times as hard and from another seed. In rev-vdW-DF2 that found a state over 0.1 eV lower (3% of a mean formation energy) in 6 of them, by at most 0.8 eV. The larger ones among them had had about 50 to 65 starts on PET-MAD, where later ones have 112."], "first_starts_that_became_something_else_on_PET-MAD": {"Ta(NH3)* + Br*": 9}, "formation_energy_eV": {"reaction": "Ta(solid) + HBr(g) + NH3(g) → Ta(NH3)Br* + 0.5 H2(g)", "rev-vdW-DF2": -2.72, "r²SCAN+rVV10": -2.96, "optB88-vdW": -2.87, "RPBE": -1.95, "range": "1.01 eV, 38% of their mean size (0.24 eV without RPBE)", "signs": "agree"}, "in_rev-vdW-DF2": {"bonded": "Ta to 2 N and 4 Ta", "bonds_to_the_slab_Å": {"Ta1–N(s)": [2.03, 2.06], "Ta1–Ta(s)": [2.84, 2.88, 3.14, 3.37]}, "own_bonds_Å": {"Ta1–Br2": 2.51, "Ta1–N3": 2.3, "N3–H4": 1.03, "N3–H5": 1.03, "N3–H6": 1.03}, "bader_charge_e": 0.84, "bader_charges_e": {"Ta1": 1.38, "Br2": -0.61, "N3": -1.1, "H4": 0.4, "H5": 0.39, "H6": 0.38}, "work_function_eV": {"clean": 4.28, "with_it": 3.68}, "d_band_centre_of_the_bonded_atoms_when_clean_eV": 0.95, "largest_move_of_a_slab_atom_Å": 0.18, "wavenumbers_cm-1": "25 37 76 93 105 134 154 164 234 353 545 605 1179 1581 1595 3310 3416 3428", "poses_and_their_eV_above_it_on_the_structures_mesh": [["Ta to 2 N and 4 Ta", 0.0], ["Ta to 2 N and 4 Ta", 0.02], ["Ta to 2 N and 4 Ta; Br to 1 Ta", 0.15]], "structure_Å": "Ta1 0.00 0.00 1.01; Br2 0.17 1.76 2.80; N3 0.33 -1.56 2.67; H4 1.31 -1.87 2.60; H5 0.18 -1.19 3.62; H6 -0.26 -2.39 2.55; Ta(s) -1.69 0.19 -1.27; Ta(s) 0.26 2.78 -0.88; Ta(s) 0.31 -2.48 -0.89; N(s) 0.37 0.72 -0.88; Ta(s) 2.46 0.08 -0.48; N(s) -1.19 -1.40 0.16"}, "run_times": ["a search for a fragment's poses with the learned potential PET-MAD (102 atoms): 448 s on 16 vCPUs (AMD EPYC).", "relaxations with a learned potential, and not DFT (102 atoms): 25 s on one shared H100.", "rev-vdW-DF2 relaxation of a slab, 6 runs (96 to 102 atoms): 72 to 1,370 s each on 16 vCPUs (AMD EPYC, Intel Xeon).", "rev-vdW-DF2 single point on a slab, with a search for lower electronic states, 3 runs (96 to 102 atoms): 51 to 1,075 s each on 16 vCPUs (Intel Xeon).", "r²SCAN+rVV10 single point on a slab, with a search for lower electronic states, 2 runs (96 to 102 atoms): 514 to 735 s each on 16 vCPUs (Intel Xeon).", "optB88-vdW single point on a slab, with a search for lower electronic states, 2 runs (96 to 102 atoms): 78 to 129 s each on 16 vCPUs (AMD EPYC, Intel Xeon).", "RPBE single point on a slab, with a search for lower electronic states, 2 runs (96 to 102 atoms): 82 to 153 s each on 16 vCPUs (AMD EPYC, Intel Xeon).", "rev-vdW-DF2 force constants of an adsorbate by finite differences in the DFT code (102 atoms): 954 s on 16 vCPUs (AMD EPYC)."]}